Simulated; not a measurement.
{"formula": "NbPdTe5", "space_group": "Pnma", "property": "one free layer's structure and bands, and the energy to peel it off the crystal", "method": {"name": "r²SCAN+rVV10", "program": "dft", "known_error": "In our tests its exfoliation energies lay within the wide scatter of measurements for three crystals and 35% under the one measurement for a fourth, and of gapless layers only graphene has been compared, whose work function it put 0.3 eV too low."}, "notes": ["The layer's values leave out spin–orbit coupling.", "The shortest contact between the crystal's layers is Te–Te.", "The layer was relaxed with about 14 Å of vacuum between its images, keeping its symmetry, and wasn't tested for distortions or unstable vibrations. Its cell is converged to about 0.3% by its stress, with any steps made between relaxations in fixed cells.", "The space group and the ground state are the bulk crystal's, as are the sizes of the errors in the later notes, though their warnings about the method hold for the layer too."], "values": {"exfoliation_energy_meV_per_Å2": 21.2, "exfoliation_energy_meV_per_atom": 89, "layer_band_gap_eV": 0.0, "layer_states_at_fermi_level_per_eV_per_atom": 0.2, "layer_work_function_eV": 4.85, "layer_magnetic_order": "none", "layer_thickness_between_outermost_nuclei_Å": 4.43, "layer_strain_when_freed_percent": {"least": -1.2, "greatest": -0.2}, "layer_spacing_in_the_crystal_Å": 6.58, "shortest_contact_between_layers_Å": 3.78}, "structure": {"free_layer": {"layer_group_in_its_standard_setting": "pmma", "cell": {"a": 3.742, "b": 15.436, "gamma": 90.0}, "columns": ["element", "x", "y", "height_Å"], "atoms": [["Pd", 0.0, 0.0, 0.0], ["Pd", 0.0, 0.5, 0.0], ["Nb", 0.5, 0.25, -0.054], ["Nb", 0.5, 0.75, 0.054], ["Te", 0.0, 0.25, -2.214], ["Te", 0.5, 0.083, -1.451], ["Te", 0.5, 0.417, -1.451], ["Te", 0.0, 0.6485, -1.435], ["Te", 0.0, 0.8515, -1.435], ["Te", 0.0, 0.1485, 1.435], ["Te", 0.0, 0.3515, 1.435], ["Te", 0.5, 0.5829, 1.451], ["Te", 0.5, 0.9171, 1.451], ["Te", 0.0, 0.75, 2.214]], "relaxed_in": "r²SCAN+rVV10"}, "bulk_crystal": {"cell": {"a": 15.628, "b": 3.751, "c": 13.169}, "sites": [["Pd", "4c", 0.0896, 0.25, 0.2432], ["Nb", "4c", 0.1602, 0.25, 0.7482], ["Te", "4c", 0.2358, 0.25, 0.3545], ["Te", "4c", 0.3245, 0.25, 0.6371], ["Te", "4c", 0.3434, 0.25, 0.0857], ["Te", "4c", 0.4409, 0.25, 0.3632], ["Te", "4c", 0.4939, 0.25, 0.8502]], "relaxed_in": "r²SCAN+rVV10", "starting_structure": "a calculated one from the Materials Project"}}, "ground_state": {"method": "r²SCAN+rVV10", "program": "dft", "energy_above_hull_meV_per_atom": 0, "magnetic_order": "none"}, "run_times": {"this_property": ["r²SCAN+rVV10 single point, 13 runs: from 19 s (14 atoms, 60 k-points, cell with vacuum) to 3.3 min (28 atoms, 300 k-points) on 16 vCPUs, summing to 18 min.", "r²SCAN+rVV10 relaxation in a fixed cell, 4 runs (14 atoms, 60 k-points, cell with vacuum): from 41 s (5 steps) to 52 s (6 steps) on 16 vCPUs (AMD EPYC), summing to 3.0 min.", "r²SCAN+rVV10 single point with band energies (14 atoms, 60 k-points, bands at 74 k-points, cell with vacuum): 40 s on 16 vCPUs (AMD EPYC).", "Together these used 5.7 vCPU-hours."]}}